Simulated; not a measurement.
{"formula": "K2Tl3PuO6", "space_group": "C2/m", "property": "effective masses", "method": {"name": "r²SCAN without spin–orbit coupling or phonons, as the bare bands' conductivity masses, averaged over each edge's carriers at 300 K", "program": "The DFT code and BoltzTraP2 26.3.1", "known_error": "We have no test on magnets or on bands as narrow as its electrons', whose masses depend strongly on the functional, and whose real carriers often hop as small polarons."}, "notes": ["A carrier's mass is the harmonic mean over directions.", "The distance to the next band is the least at one k-point, among the states within 0.1 eV of the edge.", "The moments are held in their order, which a real crystal may have lost at 300 K. Another order, even of nearly the same energy, can halve or double a heavy mass.", "In reality an actinide's 5f bands are much changed by spin–orbit coupling and by correlation, which are left out, so the figures for any edge that is made of them are only a rough guide.", "The remaining notes are on the crystal's structure and ground state.", "A partly filled 5f shell has several states in r²SCAN, and a calculation can end in one that is up to 0.1 eV per atom above the lowest, with another gap and another ranking of the magnetic orders.", "r²SCAN puts the filled 5f levels of plutonium too high and the empty ones too low, so the real gap may be much wider than r²SCAN's, as it was by 1.5 to 2 eV in our tests of three dioxides.", "With spin–orbit coupling a gap in r²SCAN is usually too narrow, so it needn't be nearer the real one than the gap without.", "r²SCAN can choose the wrong magnetic order, or give one to a crystal that really has none."], "caution": "The crystal's structure or ground state is in some doubt; see the notes after the results.", "values": {"electron_mass_mₑ": 3.9, "electron_masses_by_direction_mₑ": {"along b": 2.6, "at 5° from a": 4.5, "at 5° from the normal to the ab plane": 6.1}, "electron_density_of_states_mass_mₑ": 2.9, "effective_density_of_conduction_states_at_300_K_per_cm3": 1.3e+20, "distance_to_the_next_conduction_band_of_its_spin_eV": 0.04, "hole_mass_mₑ": 1.1, "hole_masses_by_direction_mₑ": {"along b": 0.86, "at 17° from [101]": 1.2, "at 15° from [10−1]": 1.6}, "hole_density_of_states_mass_mₑ": 1.1, "effective_density_of_valence_states_at_300_K_per_cm3": 3.1e+19, "distance_to_the_next_valence_band_of_its_spin_eV": 0.23}, "structure": {"cell": {"a": 6.555, "b": 11.425, "c": 6.377, "beta": 107.67}, "sites": [["K", "4g", 0, 0.1683, 0], ["Tl", "2c", 0, 0, 0.5], ["Tl", "4h", 0, 0.3429, 0.5], ["Pu", "2b", 0, 0.5, 0], ["O", "4i", 0.3203, 0, 0.2356], ["O", "8j", 0.1869, 0.3796, 0.1723]], "relaxed_in": "r²SCAN", "starting_structure": "a calculated one from the Alexandria database"}, "ground_state": {"method": "r²SCAN", "program": "dft", "energy_above_hull_meV_per_atom": 17, "magnetic_order": "antiferromagnetic"}, "notes_on_the_results": {"notes": ["The magnetic cell is twice as large as the crystal's primitive cell. That folds the bands, so the next band can be the same one, brought from another wavevector.", "The remaining notes are on the crystal's structure and ground state.", "The ground state's moments on plutonium are the spins alone, without the orbital moments that spin–orbit coupling brings. The real moments on plutonium, and their order, may be quite different, or they may vanish."]}, "run_times": {"this_property": ["r²SCAN single point with band energies, 6 runs (24 atoms, 96 k-points, spin-polarised): from 63 s (bands at 5 k-points) to 5.6 min (bands at 320 k-points) on 16 vCPUs (Intel Xeon), summing to 15 min.", "BoltzTraP2, band interpolation and Boltzmann transport (24 atoms, 16 bands, 413 irreducible k-points): 28 s on 4 vCPUs (AMD EPYC).", "Together these used 4.0 vCPU-hours."]}}